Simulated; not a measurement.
{"formula": "CsBaNpO4", "space_group": "I4mm", "property": "Mössbauer parameters", "of": {"nucleus": "237Np"}, "method": {"name": "r²SCAN", "program": "dft", "known_error": "In our tests its isomer shifts missed 6 measured ones by 6 mm/s on average, of a range of 92."}, "notes": ["The parameters are for atoms at rest. They are calculated with harder PAW data than usual. Velocities are for the γ ray of 59.54 keV. They are calculated without the U, on the structure and in the magnetic order that r²SCAN+U gave. The coupling is eQVzz, for the ground level's tabulated quadrupole moment Q of +3886 mb (Stone, IAEA, INDC(NDS)-0833, 2021).", "The isomer shift is against NpAl₂, from the density at the nucleus by a straight line that is fitted to the measured shifts of 6 sites. So few sites, of which only one is in a metal, make the known error itself unsure. The one of Np(VI) was missed by 16 mm/s when it was left out of the fit. We haven't compared this nucleus's calculated couplings with measured ones.", "Spin–orbit coupling is left out, which can move the gradients at and beside Np. In our tests it moved some heavy elements' by next to nothing, and Bi's in Bi₂Se₃ by over half.", "The gradients are those of the magnetic state, whose order, uneven filling of the orbitals or slight distortion can give a site a gradient or an asymmetry that the structure's symmetry forbids.", "The remaining notes are on the crystal's structure and ground state.", "The ground state's moments on neptunium are the spins alone, without the orbital moments that spin–orbit coupling brings. The real moments on neptunium, and their order, may be quite different, or they may vanish.", "With spin–orbit coupling a gap in r²SCAN+U is usually too narrow, so it needn't be nearer the real one than the gap without.", "r²SCAN+U can choose the wrong magnetic order, or give one to a crystal that really has none."], "caution": "The crystal's structure or ground state is in some doubt; see the notes after the results.", "structure": {"cell": {"a": 4.482, "c": 13.71}, "sites": [["Cs", "2a", 0, 0, 0], ["Ba", "2a", 0, 0, 0.2901], ["Np", "2a", 0, 0, 0.6495], ["O", "2a", 0, 0, 0.5039], ["O", "2a", 0, 0, 0.795], ["O", "4b", 0, 0.5, 0.1659]], "relaxed_in": "r²SCAN+U (U = 1 eV on Np)", "starting_structure": "a calculated one from the Alexandria database"}, "values": {"sites": {"Np": {"isomer_shift_mm_per_s": -35, "quadrupole_coupling_mm_per_s": null}}}, "ground_state": {"method": "r²SCAN+U", "program": "dft", "energy_above_hull_meV_per_atom": 24, "magnetic_order": "ferromagnetic", "kind_of_order_is_decided_in_this_method": false}, "notes_on_the_results": {"notes": ["At Np the calculation gives a quadrupole coupling eQVzz of +33.40 mm/s, from Vzz = +17.1 towards a neighbouring O and η = 0.22, with Vzz in 10²¹ V/m².", "No quadrupole coupling is given as a value, since the f shell may be partly filled, and this calculation can't be relied on for which of its orbitals are filled.", "No hyperfine field is given, since at Np it usually comes mostly from the 5f electrons' orbital moment, which needs spin–orbit coupling.", "The remaining notes are on the crystal's structure and ground state.", "The magnetic order is undecided, since the lowest states are too close to rank with confidence.", "An order of the f orbitals shifts atoms by up to 0.05 Å, which is averaged out in the structure that is given.", "The electrons with a U may settle in several states, and this is the lowest that a search found in this cell."]}, "run_times": {"this_property": ["r²SCAN single point, 2 runs (7 atoms, spin-polarised): 51 s (75 k-points) and 2.4 min (300 k-points) on 4 vCPUs (Intel Xeon).", "r²SCAN single point with electric field gradients (7 atoms, 300 k-points, spin-polarised, 800 eV cutoff): 3.2 min on 4 vCPUs (AMD EPYC).", "Together these used 26 vCPU-minutes."]}}